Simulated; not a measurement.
{"formula": "Ca2EuSbBr3", "space_group": "P4/mmm", "property": "electric field gradients and quadrupole couplings", "method": {"name": "r²SCAN+rVV10", "program": "dft", "known_error": "In our tests on 74 crystals, none a known magnet or with a U, 83 quadrupole couplings lay typically 10% from the measured ones, but small ones can be far off, and in four salts with nearly degenerate d orbitals Fe's Mössbauer splittings were mostly 1.6 to 3 times too large."}, "notes": ["The gradients are for atoms at rest. Vzz is the tensor's principal value of largest size. A coupling is the size of eQVzz/h, for the isotope's tabulated quadrupole moment Q (Stone, IAEA, INDC(NDS)-0833, 2021). A site's number counts its element's sites in the structure's order.", "Spin–orbit coupling is left out, which can move the gradients at and beside Eu and Sb. In our tests it moved some heavy elements' by next to nothing, and Bi's in Bi₂Se₃ by over half.", "We haven't compared a gradient at Eu with measurement, so the known error doesn't cover it.", "The gradients are those of the magnetic state, whose order, uneven filling of the orbitals or slight distortion can give a site a gradient or an asymmetry that the structure's symmetry forbids. Where it makes a site's atoms differ, the largest is given. An NQR line leaves out the hyperfine field of that order, which would split it.", "The remaining notes are on the crystal's structure and ground state.", "r²SCAN can make the volume of a compound of divalent Eu 5% too small.", "r²SCAN puts europium's filled 4f states too high, so the real gap may be much wider than r²SCAN's.", "The ground state's two gaps alone don't show whether spin–orbit coupling has inverted the bands.", "With spin–orbit coupling a gap in r²SCAN+rVV10 is usually too narrow, unless the bands are inverted, so it needn't be nearer the real one than the gap without.", "r²SCAN+rVV10 can choose the wrong magnetic order, or give one to a crystal that really has none."], "values": {"sites": {"Ca": {"Vzz_1e21_V_per_m2": -4.7, "asymmetry": 0.11, "isotope": "43Ca", "quadrupole_coupling_size_MHz": 4.63, "highest_NQR_line_MHz": 0.992}, "Eu": {"Vzz_1e21_V_per_m2": -16.6, "asymmetry": 0.0, "isotope": "151Eu", "quadrupole_coupling_size_MHz": 362, "highest_NQR_line_MHz": 109}, "Sb": {"Vzz_1e21_V_per_m2": -3.75, "asymmetry": 0.0, "isotope": "121Sb", "quadrupole_coupling_size_MHz": 49.2, "highest_NQR_line_MHz": 14.8}, "Br1": {"Vzz_1e21_V_per_m2": -11.9, "asymmetry": 0.0, "Vzz_axis": "along c", "isotope": "79Br", "quadrupole_coupling_size_MHz": 89.1, "highest_NQR_line_MHz": 44.6}, "Br2": {"Vzz_1e21_V_per_m2": -10.9, "asymmetry": 0.44, "Vzz_axis": "at right angles to c", "isotope": "79Br", "quadrupole_coupling_size_MHz": 81.2, "highest_NQR_line_MHz": 41.9}}}, "structure": {"cell": {"a": 6.101, "c": 6.229}, "sites": [["Ca", "2e", 0, 0.5, 0.5], ["Eu", "1a", 0, 0, 0], ["Sb", "1b", 0, 0, 0.5], ["Br", "1d", 0.5, 0.5, 0.5], ["Br", "2f", 0, 0.5, 0]], "relaxed_in": "r²SCAN+rVV10", "starting_structure": "a calculated one from the Open Quantum Materials Database"}, "ground_state": {"method": "r²SCAN+rVV10", "program": "dft", "energy_above_hull_meV_per_atom": 21, "magnetic_order": "antiferromagnetic"}, "notes_on_the_results": {"notes": ["By Löwdin's projections, Br1's p orbital along the axis of Vzz holds 1.90 electrons, and the two across it 1.80 each on average; Br2's p orbital along the axis of Vzz holds 1.88 electrons, and the two across it 1.78 each on average. These counts move charge from anions to cations, so they compare only between sites with like neighbours, and to about 0.03 electron. In our tests an imbalance of under 0.2 electron followed the gradient poorly."]}, "run_times": {"this_property": ["r²SCAN+rVV10 single point with electric field gradients (14 atoms, 100 k-points, spin-polarised): 21 s on 16 vCPUs (Intel Xeon).", "r²SCAN+rVV10 single point (14 atoms, 100 k-points, spin-polarised): 26 s on 16 vCPUs (Intel Xeon).", "Together these used 13 vCPU-minutes."]}}